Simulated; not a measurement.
{"formula": "K3AsSe4", "space_group": "Pnma", "property": "Bader charges", "method": {"name": "r²SCAN+rVV10, with Bader's analysis of the density", "program": "our DFT code", "known_error": "In our tests on over 100 crystals, our DFT code's and VASP's mean charges of an element differed by 0.01 e in the median, and by about 0.3 e at most, in perchlorates, where our DFT code's match a calculation with all the electrons."}, "notes": ["Sites are numbered by element in the order of the structure's list, and are given only where an element's atoms differ by 0.05 e or more.", "A Bader charge is not an oxidation state: in a salt it's usually smaller, and in an alloy it also counts how the atoms share the space.", "Our own script averages the atoms' charges, and gives any maximum of the density on a bond between two like atoms of a non-metal or metalloid to those atoms.", "The remaining notes are on the crystal's structure and ground state.", "The gap in r²SCAN+rVV10 is typically 20 to 30% too narrow, by our tests."], "caution": "The crystal's structure or ground state is in some doubt; see the notes after the results.", "values": {"mean_charges_e": {"K": 0.82, "As": 0.65, "Se": -0.78}, "charges_of_unlike_sites_e": {"Se1": -0.84, "Se2": -0.8, "Se3": -0.73}, "mean_basin_volumes_Å3": {"K": 22.6, "As": 17.7, "Se": 40.8}}, "structure": {"cell": {"a": 9.366, "b": 10.914, "c": 9.734}, "sites": [["K", "4c", 0.1403, 0.25, 0.0861], ["K", "8d", 0.0627, 0.5449, 0.3057], ["As", "4c", 0.2216, 0.25, 0.5244], ["Se", "4c", 0.0031, 0.25, 0.4074], ["Se", "4c", 0.1797, 0.25, 0.7588], ["Se", "8d", 0.1513, 0.5738, 0.9689]], "relaxed_in": "r²SCAN+rVV10", "starting_structure": "a calculated one from the Materials Project"}, "ground_state": {"method": "r²SCAN+rVV10", "program": "our DFT code", "energy_above_hull_meV_per_atom": 0, "magnetic_order": "none"}, "notes_on_the_results": {"notes": ["The remaining notes are on the crystal's structure and ground state.", "Learned potentials relaxed some other structures of this formula and put them higher, and DFT didn't calculate them, so one may still be lower."]}, "run_times": {"this_property": ["Our DFT code, r²SCAN+rVV10 single point with Bader charges (32 atoms, 54 k-points): 39 s on 16 vCPUs (AMD EPYC)."]}}